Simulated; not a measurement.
{"formula": "Ba11Ir4O24", "space_group": "I4_1/a", "property": "relaxed structure and formation energy", "method": {"name": "r²SCAN", "program": "our DFT code", "known_error": "On oxides and halides in our tests, it missed measured formation enthalpies by 0.07 eV per atom and volumes by 1% on average. Its competing phases and elements may have used one too. Put on one zero, their energies agreed within 0.13 meV per atom in nine of ten, but about one magnetic run in fifty ended in another state."}, "notes": ["A learned potential took the relaxation's first steps, and DFT finished it. No distortion of lower symmetry was looked for, except any that an order of spins or orbitals brings, so the crystal may be unstable against one.", "The values with spin–orbit coupling rest on a further run, with no atom moved and the spins started along c. All the others leave it out. In our tests on six compounds, our DFT code and VASP differed by 0.01 eV per atom on average in the coupling's effect on the formation energy.", "The hull is built from a list of measured and predicted phases of these elements, in the same method. Most of those were relaxed by a learned potential and then loosely by DFT, which in a few left the potential's cell as it was.", "In our tests the cohesive energies of 22 transition metals missed by 0.4 eV per atom on average, and a compound carries its elements' errors in proportion.", "A label such as Ba1 counts that element's sites, in the structure's order.", "The formation energy is relative to bcc Ba, fcc Ir and O₂ molecules.", "Our list of phases has no other structure of this formula, so none was compared.", "The magnetic orders were compared without spin–orbit coupling, which is strong on Ir, and can change which is lowest.", "r²SCAN can choose the wrong magnetic order, or give one to a crystal that really has none."], "caution": "Some of these results are doubtful; see the notes after them.", "structure": {"origin_choice": 2, "cell": {"a": 12.267, "c": 16.74}, "sites": [["Ba", "4a", 0, 0.25, 0.125], ["Ba", "8e", 0, 0.25, 0.3606], ["Ba", "16f", 0.028, 0.0408, 0.7199], ["Ba", "16f", 0.2085, 0.014, 0.1353], ["Ir", "8c", 0, 0, 0], ["Ir", "8d", 0, 0, 0.5], ["O", "16f", 0.0112, 0.4875, 0.1148], ["O", "16f", 0.0732, 0.4261, 0.5835], ["O", "16f", 0.0957, 0.1183, 0.4819], ["O", "16f", 0.0988, 0.4347, 0.4243], ["O", "16f", 0.1127, 0.3872, 0.9881], ["O", "16f", 0.1112, 0.1113, 0.0025]], "relaxed_in": "r²SCAN", "before_relaxation": {"source": "a guess, made by putting other elements into another crystal's structure, and relaxing or resizing it with learned potentials", "space_group": "I4_1/a", "origin_choice": 2, "cell": {"a": 12.271, "c": 16.75}, "sites": [["Ba", "4a", 0, 0.25, 0.125], ["Ba", "8e", 0, 0.25, 0.3607], ["Ba", "16f", 0.0271, 0.0437, 0.7183], ["Ba", "16f", 0.2071, 0.012, 0.1366], ["Ir", "8c", 0, 0, 0], ["Ir", "8d", 0, 0, 0.5], ["O", "16f", 0.0107, 0.4889, 0.1138], ["O", "16f", 0.0751, 0.427, 0.584], ["O", "16f", 0.0914, 0.1225, 0.4778], ["O", "16f", 0.1016, 0.4408, 0.4254], ["O", "16f", 0.1111, 0.3848, 0.9893], ["O", "16f", 0.1131, 0.1092, 0.0017]]}}, "values": {"formation_energy_eV_per_atom": -2.172, "energy_above_hull_meV_per_atom": 0, "cohesive_energy_eV_per_atom": 5.23, "band_gap_eV": 0.06, "gap_is_direct": false, "least_direct_gap_eV": 0.08, "density_g_per_cm3": 7.02, "volume_Å3_per_atom": 16.15, "magnetic_order": "antiferromagnetic", "kind_of_order_is_decided_in_this_method": false, "net_moment_μB_per_formula_unit": 0.0, "formation_energy_with_spin_orbit_eV_per_atom": -2.183, "band_gap_with_spin_orbit_eV": 0.0, "dimensions_of_bonding": 3, "is_polar": false, "nearest_neighbours_Å": {"Ir–O": 1.89, "Ba–O": 2.54}, "neighbours": {"Ba1": "12 O (4 at 2.92, 4 at 2.99 and 4 at 3.16 Å) [BaO₁₂ cuboctahedron]", "Ba2": "10 O at 2.73 to 3.22 Å", "Ba3": "8 O at 2.54 to 2.99 Å", "Ba4": "9 O at 2.64 to 3.12 Å", "Ir1": "6 O (4 at 1.93 and 2 at 1.97 Å) [IrO₆ octahedron]", "Ir2": "6 O (4 at 1.89 and 2 at 1.93 Å) [IrO₆ octahedron]", "O1, O5 and O6": "1 Ir at 1.93 to 1.97 Å and 5 Ba at 2.64 to 3.22 Å", "O2 and O3": "1 Ir at 1.89 Å and 3 Ba at 2.54 to 2.85 Å", "O4": "1 Ir at 1.93 Å and 4 Ba at 2.64 to 2.94 Å"}, "shortest_distances_of_other_pairs_Å": {"Ba–Ir": 3.42, "Ba–Ba": 3.59}, "lowest_mixture_of_other_formulas": [{"formula": "Ba3IrO6", "space_group": "C2/m", "share_of_atoms": 0.513, "formation_energy_eV_per_atom": -2.226, "structure_is_from": "OQMD"}, {"formula": "Ba2IrO5", "space_group": "Pnma", "share_of_atoms": 0.41, "formation_energy_eV_per_atom": -2.066, "structure_is_from": "Alexandria"}, {"formula": "BaO2", "space_group": "I4/mmm", "share_of_atoms": 0.077, "formation_energy_eV_per_atom": -2.087, "structure_is_from": "the Materials Project"}], "energy_above_that_mixture_meV_per_atom": -23}, "notes_on_the_results": {"notes": ["Through its 8 to 12 O, each Ba shares faces with 6 to 10 Ba and 0 to 4 Ir, edges with 0 to 3 Ba and 0 to 2 Ir, and corners with 4 to 12 Ba and 0 to 4 Ir. Through its 6 O, Ir1 shares faces with 8 Ba, and corners with 6 Ba. Through its 6 O, Ir2 shares edges with 8 Ba, and corners with 4 Ba.", "The relaxed crystal is itself among the listed phases, one built by analogy with a form of Ba₁₁Os₄O₂₄.", "The magnetic order is undecided, since the lowest states are too close to rank with confidence.", "The band gap is indirect, from the zone-boundary point k = (0, 0, 1) to a point near k = (0.12, 0.37, 0.01). The least direct gap lies at Γ. Here k is in the reciprocal axes of the conventional cell.", "With spin–orbit coupling any gap is at most 0.04 eV.", "Without a U, the gap in r²SCAN of a compound with moments on an open d shell can be several times too narrow."]}, "run_times": {"relaxation_and_ground_state": ["The learned potential PET-MAD, first guess at the structure, which DFT may not use (78 atoms): 17 s on 4 vCPUs (Intel Xeon).", "Our DFT code, r²SCAN single point, 46 runs: from 19 s (78 atoms, 3×3×3 k-mesh, light settings) to 6.3 min (78 atoms, 4×4×4 k-mesh, spin-polarised) on 16 vCPUs (AMD EPYC), summing to 92 min.", "Our DFT code, r²SCAN relaxation, 4 runs (78 atoms, 3×3×3 k-mesh, spin-polarised): from 3.0 min (7 steps) to 6.8 min (13 steps) on 16 vCPUs, summing to 21 min.", "Our DFT code, r²SCAN single point with band energies, 3 runs (78 atoms, spin-polarised): from 2.1 min (3×3×3 k-mesh, bands at 15 k-points) to 6.9 min (4×4×4 k-mesh, bands at 76 k-points) on 16 vCPUs (AMD EPYC), summing to 16 min.", "Our DFT code, r²SCAN+SOC single point with band energies (78 atoms, 3×3×3 k-mesh, bands at 15 k-points): 93 min on 16 vCPUs (AMD EPYC).", "Together these used 59 vCPU-hours."]}}